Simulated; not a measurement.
{"material": "monolayer α-In₂Se₃ (octahedral In down) on TaN(110)", "family": "contacts to monolayer semiconductors", "design": {"channel": "octa-down-In2Se3", "contact": "TaN", "face": "(110)"}, "system": "monolayer α-In₂Se₃ (octahedral In down) on TaN(110)", "channel": "α-In₂Se₃ (octahedral In down)", "contact": "TaN", "contact_structure": "rock salt", "contact_face": "(110)", "method": "One unstrained sheet on a slab of the contact, relaxed in r²SCAN+rVV10 by our DFT code, with 0.1 eV of Gaussian smearing, from a structure that the learned potential PET-MAD had chosen and relaxed. The free sheet's HSE06 band edges, with spin–orbit shifts from r²SCAN in VASP, are placed by the electrostatic potential at the sheet's innermost atoms. The values are the cells' weighted mean.", "check_against_measurements": {"summary": "Against published spectra of 18 monolayers on clean conductors (such as those of Bruix et al.), hole barriers were 0.20 eV off (root mean square, and 0.64 at worst), and the change from one channel to another 0.13 eV off, while three monolayer transistors' electron barriers (Xing et al. and Liu et al.) were 0.16 to 0.63 eV under the calculated ones. The change from one contact to another is much less sure: in those spectra it was 0.23 eV off, no better than predicting no change (0.20), and in devices, mostly of thicker flakes that were calculated as one sheet, it was 0.34 eV off against 0.42, a gain that rests on one laboratory's series, with only 5 of 14 large calculated changes measured at half their size or more. One more measured contact gave no result, as its relaxation didn't settle. A later comparison, with one spectrum each of MoSSe, WSSe, PtTe₂, phosphorene, arsenene and PbI₂ (such as that of Sakano et al.), was worse: their hole barriers were 0.38 eV off (0.73 for phosphorene), and a change of channel 0.41 eV, against 0.73 for predicting none. Beyond those, only the dichalcogenides of Mo and W, PtSe₂, InSe and GaSe were compared. The other properties, the metallic compounds and most of the other contacts weren't.", "properties": {"electron barrier": {"bar": "missed, with an error of 0.23 eV in a change of contact in spectra, against 0.20 for predicting no change, though it met the bar in devices and, over all the spectra, for a change of channel", "least_change_taken_as_resolved": "0.45 eV"}, "hole barrier": {"bar": "missed, with an error of 0.23 eV in a change of contact in spectra, against 0.20 for predicting no change, though it met the bar in devices and, over all the spectra, for a change of channel", "least_change_taken_as_resolved": "0.45 eV"}}, "failed": {"a barrier's change between two contacts, against spectra": "an error in a change of 0.23 eV, against a bar of 0.40 and 0.20 for predicting no change, though it beat that against devices"}}, "limits": "This is an ideal, clean and static contact to an undoped sheet, unlike a metal that is evaporated straight onto one. The free sheet's edges are moved rigidly, which leaves out the contact's screening of the gap and the mixing of their states. Barriers read from transistors can be far lower. Only pure Fe, Co and Ni have spin, and no charge density wave is looked for, though a contact's free top layer can relax into one. The sheet can shift one thin slab's work function by up to about 0.3 eV.", "notes": ["its edges are moved with the potential at its middle, so once carriers enter a band that lies on one side, the barriers can be off by about 0.3 eV"], "caution": "Some of these results are doubtful; see the notes after them.", "definitions": "The electron barrier is the sheet's conduction edge less the Fermi level, and the hole barrier the Fermi level less its valence edge. The spacing is between the two facing planes of atoms. The work of separation parts the two without letting either relax.", "free_sheet": {"structure": "α", "lattice_A": [4.028, 4.028], "ionisation_energy_eV": 6.893, "electron_affinity_eV": 5.355}, "values": {"electron_barrier_eV": -0.039, "hole_barrier_eV": 1.577, "work_function_of_slab_underside_eV": 4.319, "vacuum_level_change_on_adding_sheet_eV": -0.136, "rigid_work_of_separation_J_per_m2": 4.137, "spacing_between_outer_planes_A": 2.336}, "cells": [{"contact_thickness": "6 planes", "contact_strains": [0.0442, -0.0112], "area_A2": 112.4, "weight": 0.5, "values": {"electron_barrier_eV": -0.352, "hole_barrier_eV": 1.89, "work_function_of_slab_underside_eV": 4.452, "vacuum_level_change_on_adding_sheet_eV": -0.498, "rigid_work_of_separation_J_per_m2": 3.358, "spacing_between_outer_planes_A": 2.349}, "largest_force_eV_per_A": 0.034, "structure_from_learned_potential": {"cell_A": [[-2.014, 10.465, 0.0], [-10.07, -3.488, 0.0], [0.0, 0.0, 31.436]], "symbols": ["Se", "In", "Se", "In", "Se", "Se", "In", "Se", "In", "Se", "Se", "In", "Se", "In", "Se", "Se", "In", "Se", "In", "Se", "Se", "In", "Se", "In", "Se", "Se", "In", "Se", "In", "Se", "Se", "In", "Se", "In", "Se", "Se", "In", "Se", "In", "Se", "Ta", "Ta", "Ta", "Ta", "Ta", "Ta", "Ta", "Ta", "N", "N", "N", "N", "N", "N", "N", "N", "Ta", "Ta", "Ta", "Ta", "Ta", "Ta", "Ta", "Ta", "N", "N", "N", "N", "N", "N", "N", "N", "Ta", "Ta", "Ta", "Ta", "Ta", "Ta", "Ta", "Ta", "N", "N", "N", "N", "N", "N", "N", "N", "Ta", "Ta", "Ta", "Ta", "Ta", "Ta", "Ta", "Ta", "N", "N", "N", "N", "N", "N", "N", "N", "Ta", "Ta", "Ta", "Ta", "Ta", "Ta", "Ta", "Ta", "N", "N", "N", "N", "N", "N", "N", "N", "Ta", "Ta", "Ta", "Ta", "Ta", "Ta", "Ta", "Ta", "N", "N", "N", "N", "N", "N", "N", "N"], "positions_A": [[-13.096, 5.22, 23.561], [-12.89, 7.601, 22.346], [-12.835, 7.36, 19.825], [-10.23, 6.343, 18.146], [-12.662, 5.488, 16.611], [-14.735, 8.668, 23.99], [-14.93, 10.998, 22.848], [-15.03, 10.827, 20.288], [-13.344, 9.525, 18.386], [-15.636, 9.524, 16.69], [-8.969, 5.162, 24.185], [-8.876, 7.488, 22.909], [-8.429, 7.356, 20.412], [-6.069, 5.407, 17.762], [-8.456, 4.095, 16.629], [-10.999, 8.433, 24.102], [-10.867, 10.935, 23.371], [-11.014, 10.589, 20.863], [-8.691, 9.818, 19.765], [-11.556, 8.645, 16.574], [-13.002, 12.21, 24.197], [-12.934, 14.476, 22.848], [-12.722, 14.533, 20.31], [-10.813, 12.732, 19.308], [-12.646, 11.987, 17.601], [-4.897, 5.3, 23.829], [-4.962, 7.449, 22.204], [-4.814, 7.428, 19.653], [-2.536, 6.189, 19.092], [-3.643, 5.946, 16.528], [-6.71, 8.569, 23.931], [-6.813, 11.014, 23.027], [-6.511, 11.043, 20.504], [-5.265, 9.655, 16.752], [-7.654, 7.394, 16.662], [-8.775, 12.091, 24.436], [-8.981, 14.336, 23.074], [-9.113, 14.398, 20.546], [-7.304, 13.218, 18.843], [-8.984, 11.363, 17.726], [-5.164, -1.712, 14.503], [-9.411, -0.393, 14.492], [-0.063, 0.03, 14.597], [-4.224, 1.284, 14.534], [-8.73, 2.684, 14.534], [-3.413, 4.234, 14.645], [-8.034, 5.741, 14.659], [-2.824, 7.403, 14.564], [-1.421, 3.724, 14.567], [-5.914, 5.076, 14.49], [-6.554, 2.014, 14.516], [-10.846, 3.296, 14.564], [-5.041, 8.105, 14.479], [-10.09, 6.363, 14.578], [-2.194, 0.636, 14.516], [-7.279, -1.052, 14.509], [-5.572, 6.598, 13.186], [-7.804, -2.547, 13.147], [-10.586, 4.867, 13.156], [-2.791, -0.808, 13.127], [-7.052, 0.542, 13.218], [-1.995, 2.23, 13.134], [-6.315, 3.568, 13.216], [-1.262, 5.309, 13.141], [-9.943, -1.873, 13.09], [-4.188, 2.936, 13.12], [-4.952, -0.111, 13.059], [-9.21, 1.193, 13.03], [-3.449, 5.917, 13.129], [-8.456, 4.238, 13.119], [-2.671, 9.015, 13.09], [-7.708, 7.268, 13.103], [-3.524, 4.36, 11.614], [-7.804, 5.668, 11.614], [-8.559, 2.616, 11.614], [-2.769, 7.412, 11.614], [-5.035, -1.744, 11.614], [0.0, 0.0, 11.614], [-4.28, 1.308, 11.614], [-9.314, -0.436, 11.614], [-9.944, 6.322, 11.537], [-2.14, 0.654, 11.537], [-4.909, 8.066, 11.537], [-7.175, -1.09, 11.537], [-1.385, 3.706, 11.537], [-6.419, 1.962, 11.537], [-10.699, 3.27, 11.537], [-5.664, 5.014, 11.537], [-1.762, 2.18, 10.025], [-6.042, 3.488, 10.025], [-6.797, 0.436, 10.025], [-1.007, 5.232, 10.025], [-5.286, 6.54, 10.025], [-10.321, 4.796, 10.025], [-2.517, -0.872, 10.025], [-7.552, -2.616, 10.025], [-8.182, 4.142, 10.023], [-2.392, 8.938, 10.023], [-3.147, 5.886, 10.023], [-7.426, 7.194, 10.023], [-9.692, -1.962, 10.023], [-4.657, -0.218, 10.023], [-8.937, 1.09, 10.023], [-3.902, 2.834, 10.023], [0.0, 0.0, 8.347], [-4.28, 1.308, 8.347], [-5.035, -1.744, 8.347], [-9.314, -0.436, 8.347], [-3.524, 4.36, 8.347], [-8.559, 2.616, 8.347], [-2.769, 7.412, 8.347], [-7.804, 5.668, 8.347], [-6.419, 1.962, 8.551], [-10.699, 3.27, 8.551], [-1.385, 3.706, 8.551], [-5.664, 5.014, 8.551], [-9.944, 6.322, 8.551], [-4.909, 8.066, 8.551], [-7.175, -1.09, 8.551], [-2.14, 0.654, 8.551], [-10.321, 4.796, 7.141], [-2.517, -0.872, 7.141], [-5.286, 6.54, 7.141], [-7.552, -2.616, 7.141], [-1.762, 2.18, 7.141], [-6.797, 0.436, 7.141], [-1.007, 5.232, 7.141], [-6.042, 3.488, 7.141], [-4.657, -0.218, 7.0], [-8.937, 1.09, 7.0], [-9.692, -1.962, 7.0], [-3.902, 2.834, 7.0], [-8.182, 4.142, 7.0], [-3.147, 5.886, 7.0], [-7.426, 7.194, 7.0], [-2.392, 8.938, 7.0]]}, "structure_after_dft": {"cell_A": [[-2.014, 10.465, 0.0], [-10.07, -3.488, 0.0], [0.0, 0.0, 31.436]], "symbols": ["Se", "In", "Se", "In", "Se", "Se", "In", "Se", "In", "Se", "Se", "In", "Se", "In", "Se", "Se", "In", "Se", "In", "Se", "Se", "In", "Se", "In", "Se", "Se", "In", "Se", "In", "Se", "Se", "In", "Se", "In", "Se", "Se", "In", "Se", "In", "Se", "Ta", "Ta", "Ta", "Ta", "Ta", "Ta", "Ta", "Ta", "N", "N", "N", "N", "N", "N", "N", "N", "Ta", "Ta", "Ta", "Ta", "Ta", "Ta", "Ta", "Ta", "N", "N", "N", "N", "N", "N", "N", "N", "Ta", "Ta", "Ta", "Ta", "Ta", "Ta", "Ta", "Ta", "N", "N", "N", "N", "N", "N", "N", "N", "Ta", "Ta", "Ta", "Ta", "Ta", "Ta", "Ta", "Ta", "N", "N", "N", "N", "N", "N", "N", "N", "Ta", "Ta", "Ta", "Ta", "Ta", "Ta", "Ta", "Ta", "N", "N", "N", "N", "N", "N", "N", "N", "Ta", "Ta", "Ta", "Ta", "Ta", "Ta", "Ta", "Ta", "N", "N", "N", "N", "N", "N", "N", "N"], "positions_A": [[-13.144, 5.224, 23.512], [-12.928, 7.596, 22.324], [-12.879, 7.385, 19.807], [-10.278, 6.302, 18.097], [-12.685, 5.472, 16.645], [-14.779, 8.685, 23.924], [-14.984, 11.014, 22.783], [-15.084, 10.889, 20.223], [-13.3, 9.58, 18.416], [-15.539, 9.498, 16.736], [-9.035, 5.211, 24.149], [-8.918, 7.526, 22.865], [-8.559, 7.371, 20.36], [-6.138, 5.388, 17.747], [-8.504, 4.069, 16.653], [-11.044, 8.47, 24.061], [-10.916, 10.967, 23.326], [-11.058, 10.673, 20.806], [-8.757, 9.841, 19.712], [-11.486, 8.661, 16.641], [-13.055, 12.227, 24.145], [-12.97, 14.493, 22.792], [-12.756, 14.581, 20.256], [-10.837, 12.816, 19.23], [-12.68, 12.007, 17.553], [-4.947, 5.315, 23.786], [-5.02, 7.464, 22.157], [-4.884, 7.465, 19.604], [-2.581, 6.264, 18.969], [-3.766, 5.92, 16.516], [-6.752, 8.6, 23.88], [-6.859, 11.039, 22.938], [-6.535, 11.019, 20.412], [-5.322, 9.754, 16.886], [-7.675, 7.396, 16.688], [-8.819, 12.115, 24.376], [-9.052, 14.375, 23.044], [-9.105, 14.43, 20.515], [-7.295, 13.233, 18.785], [-9.008, 11.402, 17.671], [-5.1, -1.717, 14.533], [-9.346, -0.436, 14.503], [-0.035, 0.07, 14.625], [-4.201, 1.313, 14.541], [-8.531, 2.628, 14.553], [-3.412, 4.173, 14.646], [-7.958, 5.7, 14.635], [-2.899, 7.441, 14.56], [-1.405, 3.71, 14.517], [-5.967, 5.107, 14.499], [-6.557, 2.027, 14.531], [-10.932, 3.325, 14.478], [-5.078, 8.116, 14.504], [-10.12, 6.347, 14.518], [-2.218, 0.624, 14.5], [-7.253, -1.066, 14.478], [-5.613, 6.621, 13.136], [-7.859, -2.553, 13.165], [-10.662, 4.861, 13.128], [-2.82, -0.818, 13.107], [-7.09, 0.524, 13.2], [-2.024, 2.216, 13.16], [-6.363, 3.591, 13.16], [-1.328, 5.298, 13.166], [-10.046, -1.857, 13.14], [-4.338, 2.999, 13.155], [-4.961, -0.097, 13.158], [-9.248, 1.22, 13.134], [-3.505, 5.941, 13.215], [-8.57, 4.274, 13.178], [-2.713, 9.057, 13.19], [-7.776, 7.279, 13.175], [-3.524, 4.36, 11.71], [-7.804, 5.668, 11.71], [-8.559, 2.616, 11.71], [-2.769, 7.412, 11.71], [-5.035, -1.744, 11.71], [0.0, 0.0, 11.71], [-4.28, 1.308, 11.71], [-9.314, -0.436, 11.71], [-9.944, 6.322, 11.478], [-2.14, 0.654, 11.478], [-4.909, 8.066, 11.478], [-7.175, -1.09, 11.478], [-1.385, 3.706, 11.478], [-6.419, 1.962, 11.478], [-10.699, 3.27, 11.478], [-5.664, 5.014, 11.478], [-1.762, 2.18, 9.956], [-6.042, 3.488, 9.956], [-6.797, 0.436, 9.956], [-1.007, 5.232, 9.956], [-5.286, 6.54, 9.956], [-10.321, 4.796, 9.956], [-2.517, -0.872, 9.956], [-7.552, -2.616, 9.956], [-8.182, 4.142, 10.124], [-2.392, 8.938, 10.124], [-3.147, 5.886, 10.124], [-7.426, 7.194, 10.124], [-9.692, -1.962, 10.124], [-4.657, -0.218, 10.124], [-8.937, 1.09, 10.124], [-3.902, 2.834, 10.124], [0.0, 0.0, 8.444], [-4.28, 1.308, 8.444], [-5.035, -1.744, 8.444], [-9.314, -0.436, 8.444], [-3.524, 4.36, 8.444], [-8.559, 2.616, 8.444], [-2.769, 7.412, 8.444], [-7.804, 5.668, 8.444], [-6.419, 1.962, 8.433], [-10.699, 3.27, 8.433], [-1.385, 3.706, 8.433], [-5.664, 5.014, 8.433], [-9.944, 6.322, 8.433], [-4.909, 8.066, 8.433], [-7.175, -1.09, 8.433], [-2.14, 0.654, 8.433], [-10.321, 4.796, 7.146], [-2.517, -0.872, 7.146], [-5.286, 6.54, 7.146], [-7.552, -2.616, 7.146], [-1.762, 2.18, 7.146], [-6.797, 0.436, 7.146], [-1.007, 5.232, 7.146], [-6.042, 3.488, 7.146], [-4.657, -0.218, 7.056], [-8.937, 1.09, 7.056], [-9.692, -1.962, 7.056], [-3.902, 2.834, 7.056], [-8.182, 4.142, 7.056], [-3.147, 5.886, 7.056], [-7.426, 7.194, 7.056], [-2.392, 8.938, 7.056]]}}, {"contact_thickness": "7 planes", "contact_strains": [0.0442, -0.0112], "area_A2": 112.4, "weight": 0.5, "values": {"electron_barrier_eV": 0.275, "hole_barrier_eV": 1.263, "work_function_of_slab_underside_eV": 4.186, "vacuum_level_change_on_adding_sheet_eV": 0.225, "rigid_work_of_separation_J_per_m2": 4.916, "spacing_between_outer_planes_A": 2.323}, "largest_force_eV_per_A": 0.017, "structure_from_learned_potential": {"cell_A": [[-2.014, 10.465, 0.0], [-10.07, -3.488, 0.0], [0.0, 0.0, 33.496]], "symbols": ["Se", "In", "Se", "In", "Se", "Se", "In", "Se", "In", "Se", "Se", "In", "Se", "In", "Se", "Se", "In", "Se", "In", "Se", "Se", "In", "Se", "In", "Se", "Se", "In", "Se", "In", "Se", "Se", "In", "Se", "In", "Se", "Se", "In", "Se", "In", "Se", "Ta", "Ta", "Ta", "Ta", "Ta", "Ta", "Ta", "Ta", "N", "N", "N", "N", "N", "N", "N", "N", "Ta", "Ta", "Ta", "Ta", "Ta", "Ta", "Ta", "Ta", "N", "N", "N", "N", "N", "N", "N", "N", "Ta", "Ta", "Ta", "Ta", "Ta", "Ta", "Ta", "Ta", "N", "N", "N", "N", "N", "N", "N", "N", "Ta", "Ta", "Ta", "Ta", "Ta", "Ta", "Ta", "Ta", "N", "N", "N", "N", "N", "N", "N", "N", "Ta", "Ta", "Ta", "Ta", "Ta", "Ta", "Ta", "Ta", "N", "N", "N", "N", "N", "N", "N", "N", "Ta", "Ta", "Ta", "Ta", "Ta", "Ta", "Ta", "Ta", "N", "N", "N", "N", "N", "N", "N", "N", "Ta", "Ta", "Ta", "Ta", "Ta", "Ta", "Ta", "Ta", "N", "N", "N", "N", "N", "N", "N", "N"], "positions_A": [[-15.436, 7.334, 25.966], [-15.422, 9.796, 25.108], [-15.545, 9.912, 22.577], [-13.676, 8.727, 20.669], [-16.936, 6.813, 18.21], [-17.418, 10.978, 26.331], [-17.402, 13.261, 24.98], [-17.424, 13.358, 22.408], [-15.073, 12.404, 21.951], [-16.029, 9.884, 18.274], [-11.298, 7.252, 25.797], [-11.405, 9.719, 24.985], [-11.412, 9.826, 22.449], [-9.387, 8.613, 20.381], [-11.801, 8.3, 18.19], [-13.358, 10.725, 26.496], [-13.406, 13.269, 25.887], [-13.366, 13.759, 23.41], [-11.553, 12.39, 22.031], [-13.26, 12.522, 20.093], [-15.619, 14.572, 26.427], [-15.436, 16.629, 24.663], [-15.221, 16.734, 22.146], [-13.292, 15.548, 19.711], [-15.622, 13.187, 18.184], [-7.562, 7.403, 25.694], [-7.377, 9.778, 24.59], [-7.306, 9.889, 22.072], [-5.18, 8.657, 20.543], [-7.512, 7.199, 18.201], [-9.303, 10.825, 26.12], [-9.423, 13.266, 25.204], [-9.39, 13.602, 22.679], [-7.949, 12.19, 20.47], [-10.796, 11.434, 18.256], [-11.277, 14.696, 26.373], [-11.45, 16.554, 24.239], [-11.27, 16.57, 21.694], [-8.155, 15.453, 19.645], [-10.548, 14.626, 18.176], [-5.038, -1.738, 16.24], [-9.146, -0.534, 16.318], [0.091, -0.026, 16.13], [-4.369, 1.362, 16.304], [-8.511, 2.494, 16.275], [-3.731, 4.452, 16.347], [-7.959, 5.692, 16.22], [-2.943, 7.457, 16.116], [-1.689, 3.815, 16.015], [-5.82, 5.045, 16.077], [-6.516, 2.01, 16.081], [-10.883, 3.31, 16.047], [-5.041, 8.139, 16.09], [-10.032, 6.325, 16.096], [-2.34, 0.728, 16.03], [-7.242, -1.09, 16.069], [-5.519, 6.601, 14.682], [-7.763, -2.567, 14.635], [-10.555, 4.82, 14.698], [-2.751, -0.772, 14.684], [-7.005, 0.509, 14.646], [-1.993, 2.281, 14.729], [-6.268, 3.57, 14.662], [-1.229, 5.316, 14.744], [-9.944, -1.881, 14.754], [-4.138, 2.936, 14.759], [-4.884, -0.125, 14.74], [-9.194, 1.103, 14.782], [-3.381, 5.943, 14.739], [-8.439, 4.167, 14.738], [-2.641, 9.03, 14.664], [-7.656, 7.271, 14.714], [-3.524, 4.36, 13.249], [-7.804, 5.668, 13.249], [-8.559, 2.616, 13.249], [-2.769, 7.412, 13.249], [-5.035, -1.744, 13.249], [0.0, 0.0, 13.249], [-4.28, 1.308, 13.249], [-9.314, -0.436, 13.249], [-9.944, 6.322, 13.042], [-2.14, 0.654, 13.042], [-4.909, 8.066, 13.042], [-7.175, -1.09, 13.042], [-1.385, 3.706, 13.042], [-6.419, 1.962, 13.042], [-10.699, 3.27, 13.042], [-5.664, 5.014, 13.042], [-1.762, 2.18, 11.491], [-6.042, 3.488, 11.491], [-6.797, 0.436, 11.491], [-1.007, 5.232, 11.491], [-5.286, 6.54, 11.491], [-10.321, 4.796, 11.491], [-2.517, -0.872, 11.491], [-7.552, -2.616, 11.491], [-8.182, 4.142, 11.702], [-2.392, 8.938, 11.702], [-3.147, 5.886, 11.702], [-7.426, 7.194, 11.702], [-9.692, -1.962, 11.702], [-4.657, -0.218, 11.702], [-8.937, 1.09, 11.702], [-3.902, 2.834, 11.702], [0.0, 0.0, 10.135], [-4.28, 1.308, 10.135], [-5.035, -1.744, 10.135], [-9.314, -0.436, 10.135], [-3.524, 4.36, 10.135], [-8.559, 2.616, 10.135], [-2.769, 7.412, 10.135], [-7.804, 5.668, 10.135], [-6.419, 1.962, 9.953], [-10.699, 3.27, 9.953], [-1.385, 3.706, 9.953], [-5.664, 5.014, 9.953], [-9.944, 6.322, 9.953], [-4.909, 8.066, 9.953], [-7.175, -1.09, 9.953], [-2.14, 0.654, 9.953], [-10.321, 4.796, 8.358], [-2.517, -0.872, 8.358], [-5.286, 6.54, 8.358], [-7.552, -2.616, 8.358], [-1.762, 2.18, 8.358], [-6.797, 0.436, 8.358], [-1.007, 5.232, 8.358], [-6.042, 3.488, 8.358], [-4.657, -0.218, 8.609], [-8.937, 1.09, 8.609], [-9.692, -1.962, 8.609], [-3.902, 2.834, 8.609], [-8.182, 4.142, 8.609], [-3.147, 5.886, 8.609], [-7.426, 7.194, 8.609], [-2.392, 8.938, 8.609], [-8.559, 2.616, 7.158], [-2.769, 7.412, 7.158], [-3.524, 4.36, 7.158], [-7.804, 5.668, 7.158], [0.0, 0.0, 7.158], [-5.035, -1.744, 7.158], [-9.314, -0.436, 7.158], [-4.28, 1.308, 7.158], [-4.909, 8.066, 7.0], [-7.175, -1.09, 7.0], [-9.944, 6.322, 7.0], [-2.14, 0.654, 7.0], [-6.419, 1.962, 7.0], [-1.385, 3.706, 7.0], [-5.664, 5.014, 7.0], [-10.699, 3.27, 7.0]]}, "structure_after_dft": {"cell_A": [[-2.014, 10.465, 0.0], [-10.07, -3.488, 0.0], [0.0, 0.0, 33.496]], "symbols": ["Se", "In", "Se", "In", "Se", "Se", "In", "Se", "In", "Se", "Se", "In", "Se", "In", "Se", "Se", "In", "Se", "In", "Se", "Se", "In", "Se", "In", "Se", "Se", "In", "Se", "In", "Se", "Se", "In", "Se", "In", "Se", "Se", "In", "Se", "In", "Se", "Ta", "Ta", "Ta", "Ta", "Ta", "Ta", "Ta", "Ta", "N", "N", "N", "N", "N", "N", "N", "N", "Ta", "Ta", "Ta", "Ta", "Ta", "Ta", "Ta", "Ta", "N", "N", "N", "N", "N", "N", "N", "N", "Ta", "Ta", "Ta", "Ta", "Ta", "Ta", "Ta", "Ta", "N", "N", "N", "N", "N", "N", "N", "N", "Ta", "Ta", "Ta", "Ta", "Ta", "Ta", "Ta", "Ta", "N", "N", "N", "N", "N", "N", "N", "N", "Ta", "Ta", "Ta", "Ta", "Ta", "Ta", "Ta", "Ta", "N", "N", "N", "N", "N", "N", "N", "N", "Ta", "Ta", "Ta", "Ta", "Ta", "Ta", "Ta", "Ta", "N", "N", "N", "N", "N", "N", "N", "N", "Ta", "Ta", "Ta", "Ta", "Ta", "Ta", "Ta", "Ta", "N", "N", "N", "N", "N", "N", "N", "N"], "positions_A": [[-14.886, 8.367, 25.942], [-14.84, 10.836, 25.118], [-15.155, 10.876, 22.614], [-13.227, 9.808, 20.625], [-16.851, 6.819, 18.21], [-16.864, 11.987, 26.365], [-16.835, 14.336, 25.189], [-16.875, 14.51, 22.618], [-14.641, 13.356, 22.131], [-16.001, 9.87, 18.281], [-10.78, 8.361, 25.924], [-10.824, 10.813, 25.027], [-11.07, 10.861, 22.504], [-9.06, 9.402, 20.724], [-11.652, 8.252, 18.278], [-12.812, 11.803, 26.528], [-12.83, 14.317, 25.844], [-12.848, 14.814, 23.366], [-11.075, 13.436, 21.975], [-12.982, 13.37, 20.139], [-14.974, 15.685, 26.462], [-14.851, 17.748, 24.644], [-14.652, 17.864, 22.155], [-13.079, 15.266, 18.146], [-15.623, 13.191, 18.232], [-6.93, 8.585, 25.914], [-6.796, 10.828, 24.478], [-6.795, 10.841, 21.98], [-4.566, 9.644, 20.588], [-7.676, 7.279, 18.181], [-8.691, 11.889, 26.081], [-8.836, 14.327, 25.12], [-8.684, 14.173, 22.574], [-8.424, 12.451, 19.595], [-11.033, 11.473, 18.222], [-10.664, 15.659, 26.446], [-10.792, 17.682, 24.593], [-10.724, 17.462, 22.09], [-8.378, 16.399, 20.675], [-10.401, 14.675, 18.202], [-4.992, -1.744, 16.253], [-9.173, -0.6, 16.317], [0.083, 0.022, 16.167], [-4.273, 1.308, 16.23], [-8.59, 2.505, 16.24], [-3.736, 4.516, 16.415], [-7.816, 5.76, 16.197], [-2.943, 7.434, 16.093], [-1.731, 3.838, 16.01], [-5.815, 5.038, 16.073], [-6.596, 2.037, 16.074], [-10.861, 3.333, 16.078], [-5.029, 8.158, 16.064], [-10.041, 6.292, 16.032], [-2.293, 0.737, 16.045], [-7.283, -1.054, 16.033], [-5.559, 6.601, 14.664], [-7.846, -2.588, 14.664], [-10.564, 4.825, 14.604], [-2.78, -0.74, 14.644], [-7.077, 0.562, 14.631], [-2.065, 2.317, 14.676], [-6.296, 3.544, 14.629], [-1.287, 5.331, 14.737], [-10.003, -1.826, 14.76], [-4.188, 2.964, 14.812], [-4.948, -0.133, 14.768], [-9.259, 1.109, 14.812], [-3.451, 5.915, 14.732], [-8.437, 4.204, 14.806], [-2.644, 9.042, 14.757], [-7.7, 7.328, 14.73], [-3.524, 4.36, 13.305], [-7.804, 5.668, 13.305], [-8.559, 2.616, 13.305], [-2.769, 7.412, 13.305], [-5.035, -1.744, 13.305], [0.0, 0.0, 13.305], [-4.28, 1.308, 13.305], [-9.314, -0.436, 13.305], [-9.944, 6.322, 13.057], [-2.14, 0.654, 13.057], [-4.909, 8.066, 13.057], [-7.175, -1.09, 13.057], [-1.385, 3.706, 13.057], [-6.419, 1.962, 13.057], [-10.699, 3.27, 13.057], [-5.664, 5.014, 13.057], [-1.762, 2.18, 11.505], [-6.042, 3.488, 11.505], [-6.797, 0.436, 11.505], [-1.007, 5.232, 11.505], [-5.286, 6.54, 11.505], [-10.321, 4.796, 11.505], [-2.517, -0.872, 11.505], [-7.552, -2.616, 11.505], [-8.182, 4.142, 11.692], [-2.392, 8.938, 11.692], [-3.147, 5.886, 11.692], [-7.426, 7.194, 11.692], [-9.692, -1.962, 11.692], [-4.657, -0.218, 11.692], [-8.937, 1.09, 11.692], [-3.902, 2.834, 11.692], [0.0, 0.0, 10.159], [-4.28, 1.308, 10.159], [-5.035, -1.744, 10.159], [-9.314, -0.436, 10.159], [-3.524, 4.36, 10.159], [-8.559, 2.616, 10.159], [-2.769, 7.412, 10.159], [-7.804, 5.668, 10.159], [-6.419, 1.962, 9.926], [-10.699, 3.27, 9.926], [-1.385, 3.706, 9.926], [-5.664, 5.014, 9.926], [-9.944, 6.322, 9.926], [-4.909, 8.066, 9.926], [-7.175, -1.09, 9.926], [-2.14, 0.654, 9.926], [-10.321, 4.796, 8.299], [-2.517, -0.872, 8.299], [-5.286, 6.54, 8.299], [-7.552, -2.616, 8.299], [-1.762, 2.18, 8.299], [-6.797, 0.436, 8.299], [-1.007, 5.232, 8.299], [-6.042, 3.488, 8.299], [-4.657, -0.218, 8.585], [-8.937, 1.09, 8.585], [-9.692, -1.962, 8.585], [-3.902, 2.834, 8.585], [-8.182, 4.142, 8.585], [-3.147, 5.886, 8.585], [-7.426, 7.194, 8.585], [-2.392, 8.938, 8.585], [-8.559, 2.616, 7.179], [-2.769, 7.412, 7.179], [-3.524, 4.36, 7.179], [-7.804, 5.668, 7.179], [0.0, 0.0, 7.179], [-5.035, -1.744, 7.179], [-9.314, -0.436, 7.179], [-4.28, 1.308, 7.179], [-4.909, 8.066, 6.957], [-7.175, -1.09, 6.957], [-9.944, 6.322, 6.957], [-2.14, 0.654, 6.957], [-6.419, 1.962, 6.957], [-1.385, 3.706, 6.957], [-5.664, 5.014, 6.957], [-10.699, 3.27, 6.957]]}}], "notes_on_the_results": {"notes": ["in the first cell, the atoms of the sheet's lowest plane lie from 1.98 to 3.13 Å over the contact's top plane, and the barriers are means over places that differ by up to 0.50 eV", "in the second cell, the atoms of the sheet's lowest plane lie from 2.04 to 3.99 Å over the contact's top plane, and the barriers are means over places that differ by up to 0.93 eV", "the sheet is polar, so its ionisation energy and affinity are those of the side that faces the contact; on the free sheet's far side the vacuum level differs from that side's by −1.36 eV, in r²SCAN", "in the slab's own method the sheet's conduction edge lies at −0.17 eV from the Fermi level, so with 0.1 eV of smearing electrons enter that band and hold the Fermi level there; the electron barrier uses HSE06's edge with its spin–orbit shift, which lies at +0.13 eV from that one", "a bond in the sheet has changed by over 10%, so the barriers only say where the free sheet's edges would lie"]}, "run_times": ["starting structure from the learned potential PET-MAD, 2 runs (136 to 152 atoms): 152 to 190 s each on 16 vCPUs (AMD EPYC).", "r²SCAN+rVV10 relaxation in our DFT code, 3 runs (136 to 152 atoms): 2,562 to 3,141 s each on 60 vCPUs (Intel Xeon).", "r²SCAN+rVV10 single point in our DFT code, 2 runs (136 to 152 atoms): 185 to 204 s each on 60 vCPUs (AMD EPYC, Intel Xeon).", "r²SCAN+rVV10 single points on the whole and its two parts in our DFT code, 2 runs (136 to 152 atoms): 182 to 378 s each on 60 vCPUs (AMD EPYC, Intel Xeon)."]}